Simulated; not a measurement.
{"formula": "W2SeS3", "space_group": "Pm", "property": "dielectric response", "method": {"name": "r²SCAN perturbation theory for the field, and r²SCAN+rVV10 finite displacements for the vibrations, at 0 K", "program": "dft"}, "notes": ["In our tests on crystals that have gaps under 1.5 eV and no Pb or Bi, the electronic permittivity was up to 40% off.", "The indices and the reflectance, at normal incidence, hold well below the gap and above the vibrations, and the polarisability is by Clausius and Mossotti's relation. A single permittivity is a mean over directions, and the single index and the reflectance follow from the mean electronic permittivity. The principal indices are listed lowest first, and the birefringence is their spread.", "Tensors have x along a and y in the plane of a and b, and a Born tensor is that of the atom at its site's listed position, with a row for each direction of the field. An element's sites are numbered in the structure's order.", "The listed frequencies are harmonic, at Γ and transverse, with each degenerate set given once. Stability away from Γ wasn't calculated.", "The static permittivity is for a cell that keeps its shape, so it leaves out any part from a piezoelectric strain.", "The values leave out spin–orbit coupling.", "The remaining notes are on the crystal's structure and ground state.", "The gap in r²SCAN+rVV10 is typically 20 to 30% too narrow, by our tests.", "With spin–orbit coupling a gap in r²SCAN+rVV10 is usually too narrow, so it needn't be nearer the real one than the gap without."], "caution": "The crystal's structure or ground state is in some doubt; see the notes after the results.", "structure": {"cell": {"a": 5.544, "b": 3.204, "c": 7.343, "beta": 120.31}, "sites": [["W", "1a", 0, 0, 0], ["W", "1b", 0.4943, 0.5, 0.9994], ["Se", "1a", 0.8442, 0, 0.2696], ["S", "1a", 0.5032, 0, 0.758], ["S", "1b", -0.0016, 0.5, 0.7539], ["S", "1b", 0.3274, 0.5, 0.2443]], "relaxed_in": "r²SCAN+rVV10", "starting_structure": "a calculated one from the Open Quantum Materials Database"}, "values": {"static_permittivity": 11.0, "electronic_permittivity": 11.0, "ionic_permittivity": 0.05, "refractive_index": 3.31, "principal_refractive_indices": [2.388, 3.688, 3.69], "birefringence": 1.302, "reflectance_below_the_gap": 0.288, "electronic_polarisability_Å3_per_formula_unit": 20.7, "static_permittivity_tensor": [[13.7, 0, 0], [0, 13.7, 0], [0, 0, 5.73]], "electronic_permittivity_tensor": [[13.6, 0, 0], [0, 13.6, 0], [0, 0, 5.7]], "born_charges_e": [{"site": "W1", "mean": -0.55, "tensor": [[-0.75, 0, -0.03], [0, -0.43, 0], [-0.04, 0, -0.46]]}, {"site": "W2", "mean": -0.48, "tensor": [[-0.39, 0, 0.01], [0, -0.73, 0], [0.05, 0, -0.33]]}, {"site": "Se", "mean": 0.46, "tensor": [[0.39, 0, -0.01], [0, 0.59, 0], [0.02, 0, 0.39]]}, {"site": "S1", "mean": 0.17, "tensor": [[0.21, 0, 0.04], [0, 0.16, 0], [0.02, 0, 0.14]]}, {"site": "S2", "mean": 0.13, "tensor": [[0.1, 0, -0.04], [0, 0.15, 0], [-0.02, 0, 0.13]]}, {"site": "S3", "mean": 0.28, "tensor": [[0.43, 0, 0.02], [0, 0.26, 0], [-0.02, 0, 0.14]]}], "infrared_active_frequencies_cm-1": [124, 142, 164, 212, 220, 264, 309, 324, 335, 350, 363, 367, 376, 413, 429], "permittivity_that_each_adds": [0.0, 0.0, 0.0, 0.02, 0.01, 0.0, 0.0, 0.0, 0.0, 0.01, 0.0, 0.01, 0.0, 0.0, 0.0], "other_optical_frequencies_cm-1": [], "highest_polar_longitudinal_frequency_cm-1": 429}, "ground_state": {"method": "r²SCAN+rVV10", "program": "dft", "energy_above_hull_meV_per_atom": 3, "magnetic_order": "none"}, "notes_on_the_results": {"notes": ["Light that passes straight through the layers has indices of 3.688 and 3.690, which differ by 0.003.", "For a field straight across the layers the static permittivity is 5.73. Of the 0.05 that the ions add to the mean permittivity, 0.02 comes from the vibration at 212 cm⁻¹ (kinetic energy 66% Se, 22% W and 11% S), 0.01 from that at 220 cm⁻¹ (69% Se, 18% W and 13% S) and 0.01 from that at 367 cm⁻¹ (85% S and 13% W). The polar vibrations' mean frequency, weighted by what each adds and taken over inverse squares, is 252 cm⁻¹. That leaves out those under 164 cm⁻¹, which together add under 0.01.", "The lowest optical vibration's kinetic energy is 68% W, 17% Se and 15% S, and the highest one's 81% S and 18% W.", "The remaining notes are on the crystal's structure and ground state.", "The crystal's relaxation moved far from the starting structure."], "on_the_method": {"known_error": "In our tests against measurements, in r²SCAN, electronic permittivities over 5, in transition metals' compounds, were typically 16% too high (12 crystals), and static ones under 20 in those compounds were 13% off (10, mostly measured at room temperature)."}}, "run_times": {"this_property": ["r²SCAN+rVV10 finite-difference Γ-point phonons with their ground state (6 atoms, 140 k-points): 40 s on 16 vCPUs (AMD EPYC).", "r²SCAN DFPT permittivity and Born charges with their ground state (6 atoms, 140 k-points, further k-points of its own for the field's response): 21 s on 16 vCPUs (AMD EPYC).", "Together these used 16 vCPU-minutes."]}}